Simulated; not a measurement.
{"formula": "PbGdAuTe3", "space_group": "Cmcm", "property": "magnetic ground state among collinear orders", "method": {"name": "r²SCAN+rVV10", "program": "dft", "known_error": "On compounds whose moments are Gd's in our tests, it told rightly whether a magnet has a net moment or is an antiferromagnet in 74 of 88, and gave a net moment to 14 of the 68 antiferromagnets. Its competing phases and elements may have used any of our builds. Put on one zero, their energies agreed within 0.13 meV per atom in nine of ten, but about one magnetic run in fifty ended in another state."}, "notes": ["The moments are spins alone, and a site's is that within a sphere whose radius is about 0.4 of its atom's shortest bond.", "The values with spin–orbit coupling rest on a further run, with no atom moved and the spins started along c. All the others leave it out.", "Without spin–orbit coupling, the gap in r²SCAN+rVV10 of a compound of Pb, Bi or Po can be far wider than the real one, as it is in PbTe and Bi₂Te₃.", "With spin–orbit coupling a gap in r²SCAN+rVV10 is usually too narrow, so it needn't be nearer the real one than the gap without."], "caution": "Some of these results are doubtful; see the notes after them.", "structure": {"cell": {"a": 4.306, "b": 14.718, "c": 11.225}, "sites": [["Pb", "4c", 0, 0.2276, 0.25], ["Gd", "4a", 0, 0, 0], ["Au", "4c", 0, 0.5303, 0.25], ["Te", "4c", 0, 0.9073, 0.25], ["Te", "8f", 0, 0.353, 0.5568]], "relaxed_in": "r²SCAN+rVV10", "starting_structure": "a calculated one from the Open Quantum Materials Database"}, "values": {"magnetic_order": "antiferromagnetic", "kind_of_order_is_decided_in_this_method": false, "net_moment_μB_per_formula_unit": 0.0, "site_moments_μB": {"Gd": [7.03, -7.03]}, "with_spin_orbit": {"sizes_of_spin_moments_μB": {"Gd": 7.01}}, "without_it_on_the_same_k_points": {"sizes_of_spin_moments_μB": {"Gd": 7.03}}, "list_of_orders": [{"order": "the ground state's order (spins opposed in none of the Gd–Gd pairs at 4.31 Å, none at 5.61 Å and all at 7.67 Å)", "energy_meV_per_magnetic_atom": -0.6}, {"order": "spins opposed in all of the Gd–Gd pairs at 4.31 Å, none at 5.61 Å and half at 7.67 Å", "energy_meV_per_magnetic_atom": -0.4}, {"order": "spins opposed in none of the Gd–Gd pairs at 4.31 Å, half at 5.61 Å and all at 7.67 Å", "energy_meV_per_magnetic_atom": -0.4}, {"order": "spins opposed in none of the Gd–Gd pairs at 4.31 Å, all at 5.61 Å and all at 7.67 Å", "energy_meV_per_magnetic_atom": -0.1}, {"order": "parallel spins", "energy_meV_per_magnetic_atom": 0}]}, "ground_state": {"method": "r²SCAN+rVV10", "program": "dft", "energy_above_hull_meV_per_atom": 34}, "notes_on_the_results": {"notes": ["By their coarse meshes of k-points, the list's energies can be several meV off.", "The lowest orders that were compared lie within 1 meV per magnetic atom of each other, so in this method the crystal would order only below about 10 K, if at all, unless other pairs of spins couple more strongly.", "The magnetic order is undecided, since the lowest states are too close to rank with confidence. One of them has a net moment of 7.0 μB per formula unit, and the values are for another. Spins are parallel out to 7.07 Å, and opposed in all of the Gd–Gd pairs at 7.67 Å and in none at 8.61 Å. The spins form alternating (010) layers, 7.4 Å apart.", "This is the lowest state found from nine collinear starts. The list's distances and energies, per Gd, are from rougher runs with fewer k-points, on the structure relaxed from parallel spins. With the full k-points, and relaxed only where that promised a gain, this state lies 0.6 meV per Gd below parallel spins. Relaxing this order promised next to no gain, so its structure is the one to which the parallel start relaxed. The gap depends on the order: in r²SCAN+rVV10 and on the same k-points, another state, with a net moment of 7.0 μB per formula unit, has a gap that is 0.11 eV narrower. The list leaves out further states, from −0.1 up."]}}